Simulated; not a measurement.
{"formula": "RbSi2O4(OH)", "space_group": "Pna2_1", "property": "electric field gradients and quadrupole couplings", "method": {"name": "r²SCAN", "program": "dft", "known_error": "In our tests on 74 crystals, 83 quadrupole couplings of various elements lay typically 10% from the measured ones, and within 25% four times in five, though small ones can be far off."}, "notes": ["The gradients are for atoms at rest. Vzz is the tensor's principal value of largest size. A coupling is the size of eQVzz/h, for the isotope's tabulated quadrupole moment Q (Stone, IAEA, INDC(NDS)-0833, 2021). A site's number counts its element's sites in the structure's order.", "Our tests had no ²H. Where water or a CH₃, NH₃ or NH₄ group turns, a measured coupling is an average, and can be far smaller.", "The remaining notes are on the crystal's structure and ground state.", "The gap in r²SCAN is typically 20 to 30% too narrow, by our tests."], "values": {"sites": {"Rb": {"Vzz_1e21_V_per_m2": 4.45, "asymmetry": 0.67, "Vzz_axis": "at 75° to its shortest bond (to O)", "isotope": "87Rb", "quadrupole_coupling_size_MHz": 14.4, "highest_NQR_line_MHz": 7.71}, "H": {"Vzz_1e21_V_per_m2": 1.18, "asymmetry": 0.14, "isotope": "2H", "quadrupole_coupling_size_MHz": 0.082, "highest_NQR_line_MHz": 0.064}, "Si1": {"Vzz_1e21_V_per_m2": -3.63, "asymmetry": 0.01}, "Si2": {"Vzz_1e21_V_per_m2": -1.49, "asymmetry": 0.09}, "O1": {"Vzz_1e21_V_per_m2": 4.95, "asymmetry": 0.4, "isotope": "17O", "quadrupole_coupling_size_MHz": 3.06, "highest_NQR_line_MHz": 0.891}, "O2": {"Vzz_1e21_V_per_m2": 8.1, "asymmetry": 0.57, "isotope": "17O", "quadrupole_coupling_size_MHz": 5.02, "highest_NQR_line_MHz": 1.42}, "O3": {"Vzz_1e21_V_per_m2": 8.46, "asymmetry": 0.14, "isotope": "17O", "quadrupole_coupling_size_MHz": 5.23, "highest_NQR_line_MHz": 1.56}, "O4": {"Vzz_1e21_V_per_m2": 8.56, "asymmetry": 0.26, "isotope": "17O", "quadrupole_coupling_size_MHz": 5.3, "highest_NQR_line_MHz": 1.57}, "O5": {"Vzz_1e21_V_per_m2": 8.25, "asymmetry": 0.34, "isotope": "17O", "quadrupole_coupling_size_MHz": 5.11, "highest_NQR_line_MHz": 1.5}}}, "structure": {"cell": {"a": 12.805, "b": 4.804, "c": 8.29}, "sites": [["Rb", "4a", 0.0365, 0.032, 0], ["H", "4a", 0.0139, 0.5175, 0.2518], ["Si", "4a", 0.1861, 0.5105, 0.6896], ["Si", "4a", 0.1922, 0.5064, 0.3154], ["O", "4a", 0.0773, 0.6371, 0.7413], ["O", "4a", 0.0831, 0.6412, 0.2593], ["O", "4a", 0.1901, 0.4021, 0.502], ["O", "4a", 0.2154, 0.2358, 0.798], ["O", "4a", 0.2174, 0.2333, 0.2062]], "relaxed_in": "r²SCAN", "starting_structure": "a guess, made by putting other elements into another crystal's structure, and relaxing or resizing it with learned potentials"}, "ground_state": {"method": "r²SCAN", "program": "dft", "energy_above_hull_meV_per_atom": 0, "magnetic_order": "none"}, "run_times": {"this_property": ["r²SCAN single point with electric field gradients (36 atoms, 96 k-points): 25 s on 16 vCPUs (Intel Xeon)."]}}